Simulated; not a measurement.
{"formula": "Ni2GeSi", "space_group": "P2_1/m", "property": "Bader charges", "method": {"name": "r²SCAN, with Bader's analysis of the density", "program": "our DFT code", "known_error": "In our tests on over 100 crystals, our DFT code's and VASP's mean charges of an element differed by 0.01 e in the median, and by about 0.3 e at most, in perchlorates, where our DFT code's match a calculation with all the electrons."}, "notes": ["Sites are numbered by element in the order of the structure's list, and are given only where an element's atoms differ by 0.05 e or more.", "A Bader charge is not an oxidation state: in a salt it's usually smaller, and in an alloy it also counts how the atoms share the space.", "Our own script averages the atoms' charges, and gives any maximum of the density on a bond between two like atoms of a non-metal or metalloid to those atoms.", "Electrons between the atoms, as in an electride, count as an atom's unless the density has a maximum there."], "structure": {"cell": {"a": 5.214, "b": 3.381, "c": 5.72, "beta": 90.08}, "sites": [["Ni", "2e", 0.001, 0.25, 0.2977], ["Ni", "2e", 0.5109, 0.25, 0.1806], ["Ge", "2e", 0.6874, 0.25, 0.588], ["Si", "2e", 0.1834, 0.25, 0.9211]], "relaxed_in": "r²SCAN", "starting_structure": "an ordered model of a disordered alloy, made by putting other elements into a structure from the Materials Project or the Crystallography Open Database and relaxing it with the learned potential PET-OMat"}, "values": {"mean_charges_e": {"Ni": -0.34, "Ge": 0.17, "Si": 0.51}, "charges_of_unlike_sites_e": {"Ni1": -0.4, "Ni2": -0.29}, "mean_basin_volumes_Å3": {"Ni": 12.0, "Ge": 14.3, "Si": 12.1}}, "ground_state": {"method": "r²SCAN", "program": "our DFT code", "energy_above_hull_meV_per_atom": 33, "magnetic_order": "none"}, "run_times": {"this_property": ["Our DFT code, r²SCAN single point with Bader charges (8 atoms, 840 k-points): 19 s on 16 vCPUs (AMD EPYC)."]}}